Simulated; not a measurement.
{"series": "Reduction of Sb(V) with 1 × L, at a net charge of −1, to Sb(III), with a proton for each electron", "what_changes": "the ligand L", "about": "These values are gathered from the members' own records, and the series may have further members that aren't given here. A pair of members is compared in the methods that have both. The methods disagree on it if two put it in opposite orders, each by more than any stated margin, and it's otherwise too close to tell if one is within that margin. Signs are counted likewise. A percentage is null where the mean size is within the margin. Agreement between methods doesn't show that they're right.", "quantities": [{"quantity": "standard potential against the hydrogen electrode, in V, with 12 outer waters", "methods_and_checks": ["Single points in def2-TZVPD and SMD water, with any CCSD(T) in a local approximation (DLPNO) and near its basis limit, on B3LYP-D4's structures and vibrations of the lowest forms that a learned potential proposed, at 25 °C. Any CCSD(T) has ωB97M-V's outer waters. All methods share their arrangements, which scatter by about 6 kJ/mol a solute, so small differences between members may be chance. Against 76 potentials that were measured, or follow from measured constants, ωB97M-V's values with 12 outer waters were 0.20 V off on average (34% of their mean size), with a mean error of +0.12. The other methods' average misses were: PBE0-D3(BJ) 0.19, r²SCAN-D4 0.31, CCSD(T) 0.08 (on 12). Between like-charged cases that differ only in the ion or the ligand, the 104 changes were off by 35% of their measured mean size, and 96% of the 83 of 0.2 V or more had the right sign. Within one oxidation state, the 46 changes were off by 14% of their measured mean size, and 100% of the 35 of 0.2 V or more had the right sign. The check of ωB97M-V, whose marks were 0.3 V, 50% and 85%, was passed."], "members": [{"member": "chloride", "note": "[SbCl(OH)₅]⁻ + 2 H⁺ + 2 e⁻ ⇌ [SbCl(OH)₃]⁻ + 2 H₂O.", "ωB97M-V": 0.59, "PBE0-D3(BJ)": 0.68, "r²SCAN-D4": 0.5, "CCSD(T)": 0.55}, {"member": "fluoride", "note": "[SbF(OH)₅]⁻ + 2 H⁺ + 2 e⁻ ⇌ [SbF(OH)₃]⁻ + 2 H₂O.", "ωB97M-V": 0.46, "PBE0-D3(BJ)": 0.53, "r²SCAN-D4": 0.38, "CCSD(T)": 0.39}], "agreement": {"margin": 0.05, "all methods": {"on_each_member's_sign": {"agree": 2, "disagree": 0}, "on_each_pair's_order": {"agree": 1, "disagree": 0}}, "PBE0-D3(BJ) against ωB97M-V": {"on_each_member's_sign": {"agree": 2, "disagree": 0}, "on_each_pair's_order": {"agree": 1, "disagree": 0}, "mean_difference": 0.08, "mean_absolute_difference_as_percent_of_the_mean_size": 15.2, "mean_absolute_difference_in_changes_between_members_as_percent_of_their_mean_size": 15.4}, "r²SCAN-D4 against ωB97M-V": {"on_each_member's_sign": {"agree": 2, "disagree": 0}, "on_each_pair's_order": {"agree": 1, "disagree": 0}, "mean_difference": -0.085, "mean_absolute_difference_as_percent_of_the_mean_size": 16.2, "mean_absolute_difference_in_changes_between_members_as_percent_of_their_mean_size": 7.7}, "CCSD(T) against ωB97M-V": {"on_each_member's_sign": {"agree": 2, "disagree": 0}, "on_each_pair's_order": {"agree": 1, "disagree": 0}, "mean_difference": -0.055, "mean_absolute_difference_as_percent_of_the_mean_size": 10.5, "mean_absolute_difference_in_changes_between_members_as_percent_of_their_mean_size": 23.1}}}, {"quantity": "standard potential against the hydrogen electrode, in V, with no outer waters", "methods_and_checks": ["Single points in def2-TZVPD and SMD water, with any CCSD(T) in a local approximation (DLPNO) and near its basis limit, on B3LYP-D4's structures and vibrations of the lowest forms that a learned potential proposed, at 25 °C. Each species' form was chosen by ωB97M-V, allowing for outer waters, and so needn't be its lowest without them, or in another method. Against 76 potentials that were measured, or follow from measured constants, ωB97M-V's values with no outer waters were 0.47 V off on average (83% of their mean size), with a mean error of +0.43. The other methods' average misses were: PBE0-D3(BJ) 0.36, r²SCAN-D4 0.27, LC-ωPBE-D3(BJ) 0.44, CCSD(T) 0.29 (on 12). Between like-charged cases that differ only in the ion or the ligand, the 104 changes were off by 29% of their measured mean size, and 99% of the 83 of 0.2 V or more had the right sign. Within one oxidation state, the 46 changes were off by 18% of their measured mean size, and 100% of the 35 of 0.2 V or more had the right sign. The check of ωB97M-V, whose marks were 0.3 V, 50% and 85%, was missed."], "members": [{"member": "chloride", "note": "[SbCl(OH)₅]⁻ + 2 H⁺ + 2 e⁻ ⇌ [SbCl(OH)₃]⁻ + 2 H₂O.", "ωB97M-V": 0.64, "PBE0-D3(BJ)": 0.66, "r²SCAN-D4": 0.51, "LC-ωPBE-D3(BJ)": 0.56, "CCSD(T)": 0.61}, {"member": "fluoride", "note": "[SbF(OH)₅]⁻ + 2 H⁺ + 2 e⁻ ⇌ [SbF(OH)₃]⁻ + 2 H₂O.", "ωB97M-V": 0.46, "PBE0-D3(BJ)": 0.49, "r²SCAN-D4": 0.34, "LC-ωPBE-D3(BJ)": 0.39, "CCSD(T)": 0.4}], "agreement": {"margin": 0.05, "all methods": {"on_each_member's_sign": {"agree": 2, "disagree": 0}, "on_each_pair's_order": {"agree": 1, "disagree": 0}}, "PBE0-D3(BJ) against ωB97M-V": {"on_each_member's_sign": {"agree": 2, "disagree": 0}, "on_each_pair's_order": {"agree": 1, "disagree": 0}, "mean_difference": 0.025, "mean_absolute_difference_as_percent_of_the_mean_size": 4.5, "mean_absolute_difference_in_changes_between_members_as_percent_of_their_mean_size": 5.6}, "r²SCAN-D4 against ωB97M-V": {"on_each_member's_sign": {"agree": 2, "disagree": 0}, "on_each_pair's_order": {"agree": 1, "disagree": 0}, "mean_difference": -0.125, "mean_absolute_difference_as_percent_of_the_mean_size": 22.7, "mean_absolute_difference_in_changes_between_members_as_percent_of_their_mean_size": 5.6}, "LC-ωPBE-D3(BJ) against ωB97M-V": {"on_each_member's_sign": {"agree": 2, "disagree": 0}, "on_each_pair's_order": {"agree": 1, "disagree": 0}, "mean_difference": -0.075, "mean_absolute_difference_as_percent_of_the_mean_size": 13.6, "mean_absolute_difference_in_changes_between_members_as_percent_of_their_mean_size": 5.6}, "CCSD(T) against ωB97M-V": {"on_each_member's_sign": {"agree": 2, "disagree": 0}, "on_each_pair's_order": {"agree": 1, "disagree": 0}, "mean_difference": -0.045, "mean_absolute_difference_as_percent_of_the_mean_size": 8.2, "mean_absolute_difference_in_changes_between_members_as_percent_of_their_mean_size": 16.7}}}]}